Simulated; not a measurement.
{"formula": "LaGdO2Cl2", "space_group": "P4mm", "property": "magnetic ground state among collinear orders", "method": {"name": "r²SCAN", "program": "dft", "known_error": "On compounds whose moments are Gd's in our tests, it told rightly whether a magnet has a net moment or is an antiferromagnet in 74 of 88, and gave a net moment to 14 of the 68 antiferromagnets. Its competing phases and elements may have used any of our builds. Put on one zero, their energies agreed within 0.13 meV per atom in nine of ten, but about one magnetic run in fifty ended in another state."}, "notes": ["The moments are spins alone, and a site's is that within a sphere whose radius is about 0.4 of its atom's shortest bond.", "The gap in r²SCAN is typically 20 to 30% too narrow, by our tests."], "caution": "Some of these results are doubtful; see the notes after them.", "values": {"magnetic_order": "antiferromagnetic", "kind_of_order_is_decided_in_this_method": true, "net_moment_μB_per_formula_unit": 0.0, "site_moments_μB": {"Gd": [6.87, -6.87]}, "list_of_orders": [{"order": "the ground state's order (spins opposed in all of the Gd–Gd pairs at 4.03 Å and none at 6.86 Å)", "energy_meV_per_magnetic_atom": -1.1}, {"order": "spins opposed in all of the Gd–Gd pairs at 4.03 Å and all at 6.86 Å", "energy_meV_per_magnetic_atom": -1.0}, {"order": "spins opposed in half of the Gd–Gd pairs at 4.03 Å and none at 6.86 Å", "energy_meV_per_magnetic_atom": -0.6}, {"order": "spins opposed in half of the Gd–Gd pairs at 4.03 Å and all at 6.86 Å", "energy_meV_per_magnetic_atom": -0.5}, {"order": "parallel spins", "energy_meV_per_magnetic_atom": 0}]}, "structure": {"cell": {"a": 4.029, "c": 6.857}, "sites": [["La", "1a", 0, 0, 0], ["Gd", "1b", 0.5, 0.5, 0.3443], ["O", "2c", 0.5, 0, 0.1828], ["Cl", "1a", 0, 0, 0.541], ["Cl", "1b", 0.5, 0.5, 0.8013]], "relaxed_in": "r²SCAN", "starting_structure": "a calculated one from the Materials Project"}, "ground_state": {"method": "r²SCAN", "program": "dft", "energy_above_hull_meV_per_atom": 13}, "notes_on_the_results": {"notes": ["By their coarse meshes of k-points, the list's energies can be several meV off.", "Spins are opposed in all of the Gd–Gd pairs at 4.03 Å and in none at 5.70 Å. The spins form alternating (110) layers, 2.8 Å apart.", "This is the lowest state found from six collinear starts. The list's distances and energies, per Gd, are from rougher runs with fewer k-points, on the structure relaxed from parallel spins. With the full k-points, and relaxed only where that promised a gain, this state lies 1.1 meV per Gd below parallel spins. Relaxing this order promised next to no gain, so its structure is the one to which the parallel start relaxed. The list leaves out further states, from 0.0 up."]}}